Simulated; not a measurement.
{"material": "amorphous Al₀.₆B₀.₄O₁.₅ on GaN", "family": "amorphous insulators on GaN and silicon carbide", "design": {"channel": "GaN", "host": "Al", "guest": "B", "share": 0.4, "nitrogen": 0}, "what": "one periodic stack of amorphous Al₀.₆B₀.₄O₁.₅ and GaN(0001), with two interfaces", "formula": "Al31Ga120B21H18N120O87", "method": "Quenched from the melt with the learned potential PET-MAD, and partly relaxed in r²SCAN with the channel's inner planes held. The barriers use this stack's line-up, HSE06 edges for the channel, and dielectric-dependent PBE0 edges for the vibrating glass. The channel is two mirrored halves, whose backs are capped with hydrogen and face each other across a gap.", "check_against_measurements": {"summary": "Barriers for holes were compared with 18 photoemission values from three groups, mostly of simple oxides on GaN. A change of insulator within one group's values was 0.63 eV off, against 1.03 eV for predicting no change, but among the metal oxides alone it was hardly better than predicting no change. Barriers for electrons failed the same check (1.6 eV off, no better than no change), and oxynitrides, the interface's own dipole and the other properties are unchecked.", "properties": {"barrier for holes": {"bar": "missed, with an error in a change of 0.63 eV, where 0.5 was allowed and predicting no change gives 1.03", "least_change_taken_as_resolved": "0.65 eV"}}, "failed": {"barrier for electrons": "an error in a change of 1.63 eV, against a bar of 0.50 and 1.60 for predicting no change"}}, "known_limit": "Against 12 measured cases on GaN and SiC, ten of this method's conduction edges were within about 0.8 eV, as often high as low. MgO's was about 3 eV too low, and that of an oxide of Al and Ti 1.5 eV too high. So a change in the barrier for electrons between insulators was no better than predicting none.", "caveats": ["By our own rule, a cell is partly crystallised if its cations' strongest Bragg peak is over half a perfect crystal's. Glassy ones have 0.15 to 0.4 of it, and some lie between.", "The hybrid's gaps of these glasses can miss those of real films by about 2 eV either way. Silica's is 9.9 eV against a measured 8.9 (Afanas'ev and Stesmans, 2000), and MgO's barriers on GaN are 2.3 eV for holes and 0.1 for electrons, against a measured 1.2 and 2.8 (Supardan and colleagues, 2019)."], "against_photoemission": "This very pair wasn't compared. In the check's Al₂O₃ on GaN, the insulator's conduction edge over the channel's valence edge is 0.13 eV above the median of 3 series of measurements (whose values span 0.8 eV), and the barrier for holes is within 0.1 eV of the median of 2 series of measurements (whose values span 0.8 eV). In the check's Al₀.₆₄Ti₀.₃₆O₁.₆₈ on GaN, the insulator's conduction edge over the channel's valence edge is 1.55 eV above one group's measured value, and the barrier for holes is 0.66 eV above one group's measured value. This design may miss by another amount.", "quench_ps": 13.8, "partly_crystallised": false, "strongest_bragg_peak_of_the_cations": 0.212, "barriers_ev": {"electrons": 3.507, "holes": 1.663}, "r2scan_gap_at_one_k_point_ev": 1.596, "largest_force_left_ev_angstrom": 0.087, "structure_from_learned_potential": {"lattice_angstrom": [[9.567, 5.524, 0.0], [-9.567, 5.524, 0.0], [0.0, 0.0, 46.404]], "sites_fractional": [["Ga", 0.0052, 0.4986, 0.6079], ["Ga", 0.1611, 0.8351, 0.604], ["Ga", 0.9959, 0.0083, 0.6033], ["Ga", 0.1723, 0.3316, 0.6051], ["Ga", 0.3323, 0.663, 0.602], ["Ga", 0.3328, 0.1658, 0.6021], ["Ga", 0.5062, 0.5054, 0.6005], ["Ga", 0.6663, 0.8359, 0.6048], ["Ga", 0.4965, 0.9952, 0.607], ["Ga", 0.6622, 0.3263, 0.6071], ["Ga", 0.8334, 0.668, 0.6046], ["Ga", 0.8305, 0.1726, 0.6018], ["N", 0.1651, 0.6655, 0.5915], ["N", 0.3326, 0.9974, 0.5907], ["N", 0.168, 0.1673, 0.5894], ["N", 0.3354, 0.4986, 0.5897], ["N", 0.4972, 0.832, 0.5914], ["N", 0.5017, 0.3349, 0.5906], ["N", 0.6701, 0.673, 0.5894], ["N", 0.8284, 0.0026, 0.59], ["N", 0.6569, 0.1624, 0.5904], ["N", 0.8354, 0.4954, 0.5939], ["N", 0.9932, 0.8381, 0.5905], ["N", 0.0091, 0.3385, 0.5912], ["Ga", 0.1655, 0.6659, 0.549], ["Ga", 0.3337, 0.999, 0.5488], ["Ga", 0.1667, 0.1669, 0.5479], ["Ga", 0.3329, 0.4992, 0.5479], ["Ga", 0.5002, 0.8342, 0.5489], ["Ga", 0.5008, 0.3331, 0.5484], ["Ga", 0.668, 0.6687, 0.548], ["Ga", 0.8326, 0.9999, 0.5482], ["Ga", 0.6642, 0.1659, 0.5488], ["Ga", 0.8338, 0.4985, 0.55], ["Ga", 0.9988, 0.8341, 0.5486], ["Ga", 0.0022, 0.3352, 0.549], ["N", 0.0, 0.5, 0.5349], ["N", 0.1667, 0.8333, 0.5349], ["N", 0.0, 0.0, 0.5349], ["N", 0.1667, 0.3333, 0.5349], ["N", 0.3333, 0.6667, 0.5349], ["N", 0.3333, 0.1667, 0.5349], ["N", 0.5, 0.5, 0.5349], ["N", 0.6667, 0.8333, 0.5349], ["N", 0.5, 0.0, 0.5349], ["N", 0.6667, 0.3333, 0.5349], ["N", 0.8333, 0.6667, 0.5349], ["N", 0.8333, 0.1667, 0.5349], ["Ga", 0.0, 0.5, 0.4927], ["Ga", 0.1667, 0.8333, 0.4927], ["Ga", 0.0, 0.0, 0.4927], ["Ga", 0.1667, 0.3333, 0.4927], ["Ga", 0.3333, 0.6667, 0.4927], ["Ga", 0.3333, 0.1667, 0.4927], ["Ga", 0.5, 0.5, 0.4927], ["Ga", 0.6667, 0.8333, 0.4927], ["Ga", 0.5, 0.0, 0.4927], ["Ga", 0.6667, 0.3333, 0.4927], ["Ga", 0.8333, 0.6667, 0.4927], ["Ga", 0.8333, 0.1667, 0.4927], ["N", 0.1667, 0.6667, 0.4789], ["N", 0.3333, 1.0, 0.4789], ["N", 0.1667, 0.1667, 0.4789], ["N", 0.3333, 0.5, 0.4789], ["N", 0.5, 0.8333, 0.4789], ["N", 0.5, 0.3333, 0.4789], ["N", 0.6667, 0.6667, 0.4789], ["N", 0.8333, 1.0, 0.4789], ["N", 0.6667, 0.1667, 0.4789], ["N", 0.8333, 0.5, 0.4789], ["N", 0.0, 0.8333, 0.4789], ["N", 1.0, 0.3333, 0.4789], ["Ga", 0.1667, 0.6667, 0.4367], ["Ga", 0.3333, 1.0, 0.4367], ["Ga", 0.1667, 0.1667, 0.4367], ["Ga", 0.3333, 0.5, 0.4367], ["Ga", 0.5, 0.8333, 0.4367], ["Ga", 0.5, 0.3333, 0.4367], ["Ga", 0.6667, 0.6667, 0.4367], ["Ga", 0.8333, 1.0, 0.4367], ["Ga", 0.6667, 0.1667, 0.4367], ["Ga", 0.8333, 0.5, 0.4367], ["Ga", 0.0, 0.8333, 0.4367], ["Ga", 1.0, 0.3333, 0.4367], ["N", 0.0, 0.5, 0.4229], ["N", 0.1667, 0.8333, 0.4229], ["N", 0.0, 0.0, 0.4229], ["N", 0.1667, 0.3333, 0.4229], ["N", 0.3333, 0.6667, 0.4229], ["N", 0.3333, 0.1667, 0.4229], ["N", 0.5, 0.5, 0.4229], ["N", 0.6667, 0.8333, 0.4229], ["N", 0.5, 0.0, 0.4229], ["N", 0.6667, 0.3333, 0.4229], ["N", 0.8333, 0.6667, 0.4229], ["N", 0.8333, 0.1667, 0.4229], ["Ga", 0.0, 0.5, 0.3808], ["Ga", 0.1667, 0.8333, 0.3808], ["Ga", 0.0, 0.0, 0.3808], ["Ga", 0.1667, 0.3333, 0.3808], ["Ga", 0.3333, 0.6667, 0.3808], ["Ga", 0.3333, 0.1667, 0.3808], ["Ga", 0.5, 0.5, 0.3808], ["Ga", 0.6667, 0.8333, 0.3808], ["Ga", 0.5, 0.0, 0.3808], ["Ga", 0.6667, 0.3333, 0.3808], ["Ga", 0.8333, 0.6667, 0.3808], ["Ga", 0.8333, 0.1667, 0.3808], ["N", 0.1667, 0.6667, 0.367], ["N", 0.3333, 1.0, 0.367], ["N", 0.1667, 0.1667, 0.367], ["N", 0.3333, 0.5, 0.367], ["N", 0.5, 0.8333, 0.367], ["N", 0.5, 0.3333, 0.367], ["N", 0.6667, 0.6667, 0.367], ["N", 0.8333, 1.0, 0.367], ["N", 0.6667, 0.1667, 0.367], ["N", 0.8333, 0.5, 0.367], ["N", 0.0, 0.8333, 0.367], ["N", 1.0, 0.3333, 0.367], ["H", 0.3333, 1.0, 0.345], ["H", 0.1667, 0.1667, 0.345], ["H", 0.3333, 0.5, 0.345], ["H", 0.5, 0.8333, 0.345], ["H", 0.6667, 0.6667, 0.345], ["H", 0.6667, 0.1667, 0.345], ["H", 0.8333, 0.5, 0.345], ["H", 0.0, 0.8333, 0.345], ["H", 1.0, 0.3333, 0.345], ["Ga", 0.0006, 0.5051, 0.9994], ["Ga", 0.1746, 0.8369, 0.9997], ["Ga", 0.009, 0.003, 0.0009], ["Ga", 0.1707, 0.3335, 0.9983], ["Ga", 0.3304, 0.6653, 0.001], ["Ga", 0.3368, 0.1704, 0.0029], ["Ga", 0.4965, 0.5111, 0.9976], ["Ga", 0.6652, 0.8398, 0.9978], ["Ga", 0.5009, 0.001, 0.0024], ["Ga", 0.6679, 0.34, 0.9997], ["Ga", 0.8423, 0.6865, 0.9965], ["Ga", 0.8358, 0.1681, 0.0067], ["N", 0.1661, 0.6659, 0.015], ["N", 0.3387, 0.0048, 0.0154], ["N", 0.1694, 0.1694, 0.0153], ["N", 0.3299, 0.4998, 0.0145], ["N", 0.4981, 0.8329, 0.0142], ["N", 0.5035, 0.3447, 0.0129], ["N", 0.6695, 0.6748, 0.0116], ["N", 0.8377, 0.001, 0.0133], ["N", 0.6702, 0.1727, 0.0144], ["N", 0.8332, 0.5096, 0.0114], ["N", 0.0088, 0.8381, 0.0145], ["N", 0.0023, 0.3365, 0.0129], ["Ga", 0.1671, 0.6669, 0.0561], ["Ga", 0.3329, 0.9997, 0.0567], ["Ga", 0.1667, 0.1671, 0.0564], ["Ga", 0.3332, 0.4996, 0.0558], ["Ga", 0.4996, 0.8323, 0.0561], ["Ga", 0.5006, 0.336, 0.0555], ["Ga", 0.6673, 0.6673, 0.0544], ["Ga", 0.8337, 0.9979, 0.0563], ["Ga", 0.6659, 0.1677, 0.0569], ["Ga", 0.8337, 0.5025, 0.0547], ["Ga", 0.0012, 0.8331, 0.0558], ["Ga", 0.003, 0.336, 0.0561], ["N", 0.0, 0.5, 0.0698], ["N", 0.1667, 0.8333, 0.0698], ["N", 0.0, 0.0, 0.0698], ["N", 0.1667, 0.3333, 0.0698], ["N", 0.3333, 0.6667, 0.0698], ["N", 0.3333, 0.1667, 0.0698], ["N", 0.5, 0.5, 0.0698], ["N", 0.6667, 0.8333, 0.0698], ["N", 0.5, 0.0, 0.0698], ["N", 0.6667, 0.3333, 0.0698], ["N", 0.8333, 0.6667, 0.0698], ["N", 0.8333, 0.1667, 0.0698], ["Ga", 0.0, 0.5, 0.1119], ["Ga", 0.1667, 0.8333, 0.1119], ["Ga", 0.0, 0.0, 0.1119], ["Ga", 0.1667, 0.3333, 0.1119], ["Ga", 0.3333, 0.6667, 0.1119], ["Ga", 0.3333, 0.1667, 0.1119], ["Ga", 0.5, 0.5, 0.1119], ["Ga", 0.6667, 0.8333, 0.1119], ["Ga", 0.5, 0.0, 0.1119], ["Ga", 0.6667, 0.3333, 0.1119], ["Ga", 0.8333, 0.6667, 0.1119], ["Ga", 0.8333, 0.1667, 0.1119], ["N", 0.1667, 0.6667, 0.1257], ["N", 0.3333, 1.0, 0.1257], ["N", 0.1667, 0.1667, 0.1257], ["N", 0.3333, 0.5, 0.1257], ["N", 0.5, 0.8333, 0.1257], ["N", 0.5, 0.3333, 0.1257], ["N", 0.6667, 0.6667, 0.1257], ["N", 0.8333, 1.0, 0.1257], ["N", 0.6667, 0.1667, 0.1257], ["N", 0.8333, 0.5, 0.1257], ["N", 0.0, 0.8333, 0.1257], ["N", 1.0, 0.3333, 0.1257], ["Ga", 0.1667, 0.6667, 0.1679], ["Ga", 0.3333, 1.0, 0.1679], ["Ga", 0.1667, 0.1667, 0.1679], ["Ga", 0.3333, 0.5, 0.1679], ["Ga", 0.5, 0.8333, 0.1679], ["Ga", 0.5, 0.3333, 0.1679], ["Ga", 0.6667, 0.6667, 0.1679], ["Ga", 0.8333, 1.0, 0.1679], ["Ga", 0.6667, 0.1667, 0.1679], ["Ga", 0.8333, 0.5, 0.1679], ["Ga", 0.0, 0.8333, 0.1679], ["Ga", 1.0, 0.3333, 0.1679], ["N", 0.0, 0.5, 0.1817], ["N", 0.1667, 0.8333, 0.1817], ["N", 0.0, 0.0, 0.1817], ["N", 0.1667, 0.3333, 0.1817], ["N", 0.3333, 0.6667, 0.1817], ["N", 0.3333, 0.1667, 0.1817], ["N", 0.5, 0.5, 0.1817], ["N", 0.6667, 0.8333, 0.1817], ["N", 0.5, 0.0, 0.1817], ["N", 0.6667, 0.3333, 0.1817], ["N", 0.8333, 0.6667, 0.1817], ["N", 0.8333, 0.1667, 0.1817], ["Ga", 0.0, 0.5, 0.2239], ["Ga", 0.1667, 0.8333, 0.2239], ["Ga", 0.0, 0.0, 0.2239], ["Ga", 0.1667, 0.3333, 0.2239], ["Ga", 0.3333, 0.6667, 0.2239], ["Ga", 0.3333, 0.1667, 0.2239], ["Ga", 0.5, 0.5, 0.2239], ["Ga", 0.6667, 0.8333, 0.2239], ["Ga", 0.5, 0.0, 0.2239], ["Ga", 0.6667, 0.3333, 0.2239], ["Ga", 0.8333, 0.6667, 0.2239], ["Ga", 0.8333, 0.1667, 0.2239], ["N", 0.1667, 0.6667, 0.2377], ["N", 0.3333, 1.0, 0.2377], ["N", 0.1667, 0.1667, 0.2377], ["N", 0.3333, 0.5, 0.2377], ["N", 0.5, 0.8333, 0.2377], ["N", 0.5, 0.3333, 0.2377], ["N", 0.6667, 0.6667, 0.2377], ["N", 0.8333, 1.0, 0.2377], ["N", 0.6667, 0.1667, 0.2377], ["N", 0.8333, 0.5, 0.2377], ["N", 0.0, 0.8333, 0.2377], ["N", 1.0, 0.3333, 0.2377], ["H", 0.3333, 1.0, 0.2597], ["H", 0.1667, 0.1667, 0.2597], ["H", 0.3333, 0.5, 0.2597], ["H", 0.5, 0.8333, 0.2597], ["H", 0.6667, 0.6667, 0.2597], ["H", 0.6667, 0.1667, 0.2597], ["H", 0.8333, 0.5, 0.2597], ["H", 0.0, 0.8333, 0.2597], ["H", 1.0, 0.3333, 0.2597], ["O", 0.9824, 0.8966, 0.9167], ["O", 0.1814, 0.0209, 0.7331], ["Al", 0.4722, 0.1469, 0.9444], ["O", 0.8307, 0.3096, 0.8036], ["B", 0.9611, 0.8826, 0.9449], ["Al", 0.3369, 0.991, 0.8579], ["O", 0.8946, 0.343, 0.9073], ["O", 0.0213, 0.5213, 0.7118], ["O", 0.7702, 0.7635, 0.8467], ["O", 0.4215, 0.0407, 0.9139], ["Al", 0.4308, 0.1146, 0.6616], ["Al", 0.6778, 0.0688, 0.8141], ["Al", 0.3634, 0.4953, 0.6593], ["O", 0.7768, 0.3736, 0.6801], ["O", 0.0346, 0.0952, 0.869], ["Al", 0.8992, 0.1413, 0.66], ["O", 0.4805, 0.1581, 0.7408], ["B", 0.575, 0.9433, 0.9483], ["B", 0.6548, 0.3831, 0.9347], ["Al", 0.4048, 0.2739, 0.8913], ["O", 0.5442, 0.8792, 0.8208], ["B", 0.4623, 0.9533, 0.9044], ["O", 0.2137, 0.8276, 0.9628], ["Al", 0.0887, 0.0917, 0.7556], ["Al", 0.5731, 0.9019, 0.7295], ["Al", 0.4082, 0.5609, 0.881], ["O", 0.8828, 0.2531, 0.8599], ["B", 0.7044, 0.7632, 0.722], ["O", 0.304, 0.97, 0.6851], ["O", 0.5123, 0.7977, 0.7632], ["O", 0.2317, 0.3365, 0.6448], ["O", 0.9974, 0.0505, 0.7221], ["B", 0.0962, 0.3276, 0.7524], ["Al", 0.8956, 0.094, 0.856], ["O", 0.0176, 0.5218, 0.9606], ["O", 0.757, 0.3463, 0.7582], ["O", 0.413, 0.4137, 0.8747], ["O", 0.8313, 0.2176, 0.6389], ["Al", 0.9646, 0.3694, 0.8296], ["O", 0.035, 0.5566, 0.8359], ["O", 0.028, 0.062, 0.79], ["O", 0.3168, 0.6438, 0.9603], ["O", 0.3071, 0.6067, 0.6427], ["Al", 0.8646, 0.1056, 0.7192], ["O", 0.6955, 0.09, 0.7278], ["O", 0.2668, 0.6823, 0.7949], ["B", 0.8476, 0.3931, 0.7801], ["B", 0.1967, 0.6136, 0.6573], ["Al", 0.6392, 0.1696, 0.7531], ["O", 0.457, 0.1807, 0.8648], ["B", 0.6506, 0.5552, 0.6539], ["B", 0.3918, 0.5857, 0.945], ["O", 0.092, 0.8071, 0.8012], ["O", 0.5383, 0.909, 0.92], ["B", 0.7249, 0.6678, 0.8235], ["Al", 0.5771, 0.539, 0.7092], ["O", 0.3939, 0.4956, 0.697], ["Al", 0.4809, 0.8069, 0.8548], ["O", 0.6529, 0.8439, 0.6436], ["B", 0.8911, 0.0086, 0.7968], ["O", 0.7341, 0.8913, 0.7303], ["O", 0.788, 0.0002, 0.6812], ["O", 0.1575, 0.4655, 0.7539], ["O", 0.6136, 0.6447, 0.8068], ["Al", 0.9428, 0.4057, 0.6837], ["O", 0.6241, 0.4693, 0.6781], ["O", 0.1791, 0.9447, 0.8705], ["O", 0.5275, 0.2309, 0.692], ["O", 0.6569, 0.9036, 0.9618], ["O", 0.6921, 0.7102, 0.6953], ["B", 0.6645, 0.8904, 0.6708], ["O", 0.4783, 0.554, 0.9602], ["O", 0.0433, 0.0127, 0.961], ["O", 0.9633, 0.5333, 0.7808], ["O", 0.0103, 0.0976, 0.6397], ["O", 0.1256, 0.3959, 0.8202], ["O", 0.7005, 0.2929, 0.8781], ["O", 0.6393, 0.6526, 0.7426], ["O", 0.3363, 0.1536, 0.9633], ["O", 0.309, 0.9224, 0.7746], ["Al", 0.208, 0.5731, 0.8269], ["O", 0.1809, 0.304, 0.9607], ["O", 0.8697, 0.768, 0.9606], ["Al", 0.9699, 0.641, 0.8133], ["O", 0.5662, 0.7242, 0.8724], ["O", 0.524, 0.5384, 0.6418], ["O", 0.0973, 0.6363, 0.9126], ["O", 0.0194, 0.7327, 0.7002], ["O", 0.2004, 0.2805, 0.7501], ["O", 0.7896, 0.8942, 0.7848], ["O", 0.8037, 0.6084, 0.8178], ["Al", 0.9392, 0.5008, 0.9247], ["B", 0.8262, 0.2964, 0.8829], ["B", 0.2306, 0.8842, 0.8006], ["O", 0.5252, 0.0242, 0.9624], ["O", 0.4314, 0.9108, 0.8756], ["B", 0.4964, 0.2486, 0.7204], ["O", 0.8502, 0.0807, 0.8173], ["O", 0.7386, 0.9484, 0.867], ["O", 0.5273, 0.3101, 0.9205], ["B", 0.1123, 0.0529, 0.7073], ["O", 0.0811, 0.9859, 0.6802], ["O", 0.5471, 0.8473, 0.6886], ["Al", 0.436, 0.8654, 0.7896], ["O", 0.2403, 0.163, 0.91], ["O", 0.7741, 0.6208, 0.6418], ["O", 0.5891, 0.2808, 0.6448], ["O", 0.3318, 0.6343, 0.8546], ["B", 0.5946, 0.2076, 0.8598], ["O", 0.1021, 0.797, 0.6399], ["O", 0.4702, 0.9862, 0.6474], ["Al", 0.1721, 0.1559, 0.659], ["Al", 0.1777, 0.6747, 0.9455], ["Al", 0.0966, 0.0115, 0.8901], ["Al", 0.309, 0.3432, 0.7196], ["B", 0.0581, 0.6557, 0.7157], ["O", 0.2405, 0.7135, 0.6769], ["O", 0.7752, 0.4919, 0.9279], ["O", 0.0592, 0.5102, 0.6508], ["B", 0.7017, 0.8125, 0.8627], ["O", 0.2184, 0.2042, 0.6963], ["O", 0.6363, 0.2989, 0.9601], ["O", 0.9593, 0.2538, 0.6905], ["O", 0.6104, 0.1336, 0.8393], ["O", 0.3737, 0.5802, 0.9165], ["Al", 0.3993, 0.8733, 0.6829], ["O", 0.4805, 0.3646, 0.7264], ["O", 0.4113, 0.8962, 0.7223], ["B", 0.6485, 0.3453, 0.673], ["O", 0.1494, 0.7261, 0.7394], ["O", 0.3061, 0.1385, 0.6419], ["O", 0.324, 0.9232, 0.8231], ["Al", 0.6327, 0.7447, 0.7765], ["Al", 0.2768, 0.9228, 0.7369], ["Al", 0.1979, 0.1697, 0.9463], ["O", 0.9621, 0.225, 0.7502], ["Al", 0.1397, 0.6027, 0.766], ["Al", 0.1222, 0.8518, 0.6745], ["O", 0.5889, 0.0522, 0.7819]]}, "structure_after_r2scan": {"lattice_angstrom": [[9.567, 5.524, 0.0], [-9.567, 5.524, 0.0], [0.0, 0.0, 46.404]], "sites_fractional": [["Ga", 0.0044, 0.4974, 0.608], ["Ga", 0.1602, 0.833, 0.6042], ["Ga", 0.9952, 0.0069, 0.6034], ["Ga", 0.1716, 0.33, 0.6054], ["Ga", 0.332, 0.6613, 0.6024], ["Ga", 0.332, 0.1644, 0.6023], ["Ga", 0.5057, 0.5041, 0.601], ["Ga", 0.6653, 0.8343, 0.605], ["Ga", 0.4961, 0.9937, 0.607], ["Ga", 0.661, 0.3248, 0.6072], ["Ga", 0.8329, 0.6659, 0.6051], ["Ga", 0.8302, 0.1716, 0.6021], ["N", 0.1651, 0.6641, 0.5915], ["N", 0.3319, 0.9961, 0.5908], ["N", 0.1672, 0.1661, 0.5894], ["N", 0.3349, 0.4971, 0.5899], ["N", 0.4964, 0.8304, 0.5913], ["N", 0.5009, 0.3337, 0.5907], ["N", 0.6696, 0.6717, 0.5897], ["N", 0.8277, 0.0014, 0.5901], ["N", 0.6567, 0.1617, 0.5905], ["N", 0.8345, 0.4938, 0.5938], ["N", 0.9925, 0.8366, 0.5907], ["N", 0.0088, 0.3374, 0.5913], ["Ga", 0.1656, 0.6658, 0.5491], ["Ga", 0.3337, 0.9989, 0.5489], ["Ga", 0.1666, 0.1669, 0.5481], ["Ga", 0.3329, 0.499, 0.5481], ["Ga", 0.5, 0.8341, 0.549], ["Ga", 0.5007, 0.3331, 0.5485], ["Ga", 0.668, 0.6686, 0.5482], ["Ga", 0.8324, 0.9997, 0.5484], ["Ga", 0.6641, 0.1658, 0.5489], ["Ga", 0.8337, 0.4983, 0.5501], ["Ga", 0.9985, 0.8339, 0.5488], ["Ga", 0.0023, 0.3351, 0.5491], ["N", 0.0, 0.5, 0.5349], ["N", 0.1667, 0.8333, 0.5349], ["N", 0.0, 0.0, 0.5349], ["N", 0.1667, 0.3333, 0.5349], ["N", 0.3333, 0.6667, 0.5349], ["N", 0.3333, 0.1667, 0.5349], ["N", 0.5, 0.5, 0.5349], ["N", 0.6667, 0.8333, 0.5349], ["N", 0.5, 0.0, 0.5349], ["N", 0.6667, 0.3333, 0.5349], ["N", 0.8333, 0.6667, 0.5349], ["N", 0.8333, 0.1667, 0.5349], ["Ga", 0.0, 0.5, 0.4927], ["Ga", 0.1667, 0.8333, 0.4927], ["Ga", 0.0, 0.0, 0.4927], ["Ga", 0.1667, 0.3333, 0.4927], ["Ga", 0.3333, 0.6667, 0.4927], ["Ga", 0.3333, 0.1667, 0.4927], ["Ga", 0.5, 0.5, 0.4927], ["Ga", 0.6667, 0.8333, 0.4927], ["Ga", 0.5, 0.0, 0.4927], ["Ga", 0.6667, 0.3333, 0.4927], ["Ga", 0.8333, 0.6667, 0.4927], ["Ga", 0.8333, 0.1667, 0.4927], ["N", 0.1667, 0.6667, 0.4789], ["N", 0.3333, 1.0, 0.4789], ["N", 0.1667, 0.1667, 0.4789], ["N", 0.3333, 0.5, 0.4789], ["N", 0.5, 0.8333, 0.4789], ["N", 0.5, 0.3333, 0.4789], ["N", 0.6667, 0.6667, 0.4789], ["N", 0.8333, 1.0, 0.4789], ["N", 0.6667, 0.1667, 0.4789], ["N", 0.8333, 0.5, 0.4789], ["N", 0.0, 0.8333, 0.4789], ["N", 1.0, 0.3333, 0.4789], ["Ga", 0.1667, 0.6667, 0.4367], ["Ga", 0.3333, 1.0, 0.4367], ["Ga", 0.1667, 0.1667, 0.4367], ["Ga", 0.3333, 0.5, 0.4367], ["Ga", 0.5, 0.8333, 0.4367], ["Ga", 0.5, 0.3333, 0.4367], ["Ga", 0.6667, 0.6667, 0.4367], ["Ga", 0.8333, 1.0, 0.4367], ["Ga", 0.6667, 0.1667, 0.4367], ["Ga", 0.8333, 0.5, 0.4367], ["Ga", 0.0, 0.8333, 0.4367], ["Ga", 1.0, 0.3333, 0.4367], ["N", 0.0, 0.5, 0.4229], ["N", 0.1667, 0.8333, 0.4229], ["N", 0.0, 0.0, 0.4229], ["N", 0.1667, 0.3333, 0.4229], ["N", 0.3333, 0.6667, 0.4229], ["N", 0.3333, 0.1667, 0.4229], ["N", 0.5, 0.5, 0.4229], ["N", 0.6667, 0.8333, 0.4229], ["N", 0.5, 0.0, 0.4229], ["N", 0.6667, 0.3333, 0.4229], ["N", 0.8333, 0.6667, 0.4229], ["N", 0.8333, 0.1667, 0.4229], ["Ga", 0.0, 0.5, 0.3808], ["Ga", 0.1667, 0.8333, 0.3808], ["Ga", 0.0, 0.0, 0.3808], ["Ga", 0.1667, 0.3333, 0.3808], ["Ga", 0.3333, 0.6667, 0.3808], ["Ga", 0.3333, 0.1667, 0.3808], ["Ga", 0.5, 0.5, 0.3808], ["Ga", 0.6667, 0.8333, 0.3808], ["Ga", 0.5, 0.0, 0.3808], ["Ga", 0.6667, 0.3333, 0.3808], ["Ga", 0.8333, 0.6667, 0.3808], ["Ga", 0.8333, 0.1667, 0.3808], ["N", 0.1667, 0.6667, 0.367], ["N", 0.3333, 1.0, 0.367], ["N", 0.1667, 0.1667, 0.367], ["N", 0.3333, 0.5, 0.367], ["N", 0.5, 0.8333, 0.367], ["N", 0.5, 0.3333, 0.367], ["N", 0.6667, 0.6667, 0.367], ["N", 0.8333, 1.0, 0.367], ["N", 0.6667, 0.1667, 0.367], ["N", 0.8333, 0.5, 0.367], ["N", 0.0, 0.8333, 0.367], ["N", 1.0, 0.3333, 0.367], ["H", 0.3333, 1.0, 0.345], ["H", 0.1667, 0.1667, 0.345], ["H", 0.3333, 0.5, 0.345], ["H", 0.5, 0.8333, 0.345], ["H", 0.6667, 0.6667, 0.345], ["H", 0.6667, 0.1667, 0.345], ["H", 0.8333, 0.5, 0.345], ["H", 0.0, 0.8333, 0.345], ["H", 1.0, 0.3333, 0.345], ["Ga", 1.0, 0.5031, 0.9995], ["Ga", 0.1741, 0.8347, 0.9996], ["Ga", 0.0083, 0.0009, 0.0007], ["Ga", 0.1702, 0.3309, 0.9982], ["Ga", 0.3297, 0.6629, 0.0007], ["Ga", 0.3362, 0.1684, 0.0027], ["Ga", 0.4962, 0.5094, 0.9977], ["Ga", 0.6653, 0.838, 0.9981], ["Ga", 0.5008, 0.999, 0.0024], ["Ga", 0.6671, 0.3377, 0.9996], ["Ga", 0.8416, 0.6844, 0.9967], ["Ga", 0.8352, 0.1666, 0.0062], ["N", 0.166, 0.664, 0.0149], ["N", 0.3385, 0.0029, 0.0153], ["N", 0.1691, 0.1671, 0.0152], ["N", 0.3295, 0.4981, 0.0145], ["N", 0.4975, 0.8308, 0.0142], ["N", 0.5028, 0.3427, 0.0128], ["N", 0.6691, 0.6731, 0.0118], ["N", 0.8375, 0.9999, 0.0134], ["N", 0.6697, 0.171, 0.0143], ["N", 0.8325, 0.5075, 0.0114], ["N", 0.0086, 0.8366, 0.0145], ["N", 0.0023, 0.3348, 0.0128], ["Ga", 0.1671, 0.6668, 0.056], ["Ga", 0.3328, 0.9995, 0.0565], ["Ga", 0.1667, 0.1669, 0.0563], ["Ga", 0.333, 0.4995, 0.0557], ["Ga", 0.4992, 0.8319, 0.056], ["Ga", 0.5004, 0.3358, 0.0553], ["Ga", 0.6671, 0.6671, 0.0545], ["Ga", 0.8338, 0.9979, 0.0562], ["Ga", 0.6659, 0.1676, 0.0568], ["Ga", 0.8335, 0.5023, 0.0546], ["Ga", 0.0013, 0.8331, 0.0558], ["Ga", 0.0029, 0.3358, 0.0559], ["N", 0.0, 0.5, 0.0698], ["N", 0.1667, 0.8333, 0.0698], ["N", 0.0, 0.0, 0.0698], ["N", 0.1667, 0.3333, 0.0698], ["N", 0.3333, 0.6667, 0.0698], ["N", 0.3333, 0.1667, 0.0698], ["N", 0.5, 0.5, 0.0698], ["N", 0.6667, 0.8333, 0.0698], ["N", 0.5, 0.0, 0.0698], ["N", 0.6667, 0.3333, 0.0698], ["N", 0.8333, 0.6667, 0.0698], ["N", 0.8333, 0.1667, 0.0698], ["Ga", 0.0, 0.5, 0.1119], ["Ga", 0.1667, 0.8333, 0.1119], ["Ga", 0.0, 0.0, 0.1119], ["Ga", 0.1667, 0.3333, 0.1119], ["Ga", 0.3333, 0.6667, 0.1119], ["Ga", 0.3333, 0.1667, 0.1119], ["Ga", 0.5, 0.5, 0.1119], ["Ga", 0.6667, 0.8333, 0.1119], ["Ga", 0.5, 0.0, 0.1119], ["Ga", 0.6667, 0.3333, 0.1119], ["Ga", 0.8333, 0.6667, 0.1119], ["Ga", 0.8333, 0.1667, 0.1119], ["N", 0.1667, 0.6667, 0.1257], ["N", 0.3333, 1.0, 0.1257], ["N", 0.1667, 0.1667, 0.1257], ["N", 0.3333, 0.5, 0.1257], ["N", 0.5, 0.8333, 0.1257], ["N", 0.5, 0.3333, 0.1257], ["N", 0.6667, 0.6667, 0.1257], ["N", 0.8333, 1.0, 0.1257], ["N", 0.6667, 0.1667, 0.1257], ["N", 0.8333, 0.5, 0.1257], ["N", 0.0, 0.8333, 0.1257], ["N", 1.0, 0.3333, 0.1257], ["Ga", 0.1667, 0.6667, 0.1679], ["Ga", 0.3333, 1.0, 0.1679], ["Ga", 0.1667, 0.1667, 0.1679], ["Ga", 0.3333, 0.5, 0.1679], ["Ga", 0.5, 0.8333, 0.1679], ["Ga", 0.5, 0.3333, 0.1679], ["Ga", 0.6667, 0.6667, 0.1679], ["Ga", 0.8333, 1.0, 0.1679], ["Ga", 0.6667, 0.1667, 0.1679], ["Ga", 0.8333, 0.5, 0.1679], ["Ga", 0.0, 0.8333, 0.1679], ["Ga", 1.0, 0.3333, 0.1679], ["N", 0.0, 0.5, 0.1817], ["N", 0.1667, 0.8333, 0.1817], ["N", 0.0, 0.0, 0.1817], ["N", 0.1667, 0.3333, 0.1817], ["N", 0.3333, 0.6667, 0.1817], ["N", 0.3333, 0.1667, 0.1817], ["N", 0.5, 0.5, 0.1817], ["N", 0.6667, 0.8333, 0.1817], ["N", 0.5, 0.0, 0.1817], ["N", 0.6667, 0.3333, 0.1817], ["N", 0.8333, 0.6667, 0.1817], ["N", 0.8333, 0.1667, 0.1817], ["Ga", 0.0, 0.5, 0.2239], ["Ga", 0.1667, 0.8333, 0.2239], ["Ga", 0.0, 0.0, 0.2239], ["Ga", 0.1667, 0.3333, 0.2239], ["Ga", 0.3333, 0.6667, 0.2239], ["Ga", 0.3333, 0.1667, 0.2239], ["Ga", 0.5, 0.5, 0.2239], ["Ga", 0.6667, 0.8333, 0.2239], ["Ga", 0.5, 0.0, 0.2239], ["Ga", 0.6667, 0.3333, 0.2239], ["Ga", 0.8333, 0.6667, 0.2239], ["Ga", 0.8333, 0.1667, 0.2239], ["N", 0.1667, 0.6667, 0.2377], ["N", 0.3333, 1.0, 0.2377], ["N", 0.1667, 0.1667, 0.2377], ["N", 0.3333, 0.5, 0.2377], ["N", 0.5, 0.8333, 0.2377], ["N", 0.5, 0.3333, 0.2377], ["N", 0.6667, 0.6667, 0.2377], ["N", 0.8333, 1.0, 0.2377], ["N", 0.6667, 0.1667, 0.2377], ["N", 0.8333, 0.5, 0.2377], ["N", 0.0, 0.8333, 0.2377], ["N", 1.0, 0.3333, 0.2377], ["H", 0.3333, 1.0, 0.2597], ["H", 0.1667, 0.1667, 0.2597], ["H", 0.3333, 0.5, 0.2597], ["H", 0.5, 0.8333, 0.2597], ["H", 0.6667, 0.6667, 0.2597], ["H", 0.6667, 0.1667, 0.2597], ["H", 0.8333, 0.5, 0.2597], ["H", 0.0, 0.8333, 0.2597], ["H", 1.0, 0.3333, 0.2597], ["O", 0.9824, 0.89, 0.9167], ["O", 0.1757, 0.0098, 0.7331], ["Al", 0.4683, 0.1388, 0.9441], ["O", 0.8271, 0.3022, 0.8044], ["B", 0.9597, 0.8772, 0.9449], ["Al", 0.3361, 0.9816, 0.858], ["O", 0.8945, 0.3351, 0.9079], ["O", 0.0161, 0.5133, 0.7115], ["O", 0.7682, 0.7564, 0.8462], ["O", 0.4172, 0.0304, 0.9139], ["Al", 0.4276, 0.1095, 0.6616], ["Al", 0.6738, 0.0556, 0.8145], ["Al", 0.36, 0.4906, 0.6597], ["O", 0.7724, 0.3665, 0.6802], ["O", 0.0331, 0.0887, 0.8697], ["Al", 0.8958, 0.1348, 0.6604], ["O", 0.4798, 0.155, 0.7414], ["B", 0.5737, 0.9385, 0.9485], ["B", 0.6522, 0.3751, 0.9345], ["Al", 0.4026, 0.264, 0.8908], ["O", 0.5406, 0.8672, 0.821], ["B", 0.4595, 0.9441, 0.9045], ["O", 0.2085, 0.8218, 0.9626], ["Al", 0.0832, 0.0811, 0.7558], ["Al", 0.5666, 0.8964, 0.73], ["Al", 0.4062, 0.5508, 0.8809], ["O", 0.8835, 0.2452, 0.8606], ["B", 0.698, 0.758, 0.722], ["O", 0.3004, 0.9645, 0.6842], ["O", 0.5056, 0.7898, 0.7632], ["O", 0.2286, 0.3319, 0.6451], ["O", 0.9928, 0.0416, 0.722], ["B", 0.0896, 0.3161, 0.7527], ["Al", 0.8935, 0.085, 0.8564], ["O", 0.0154, 0.517, 0.9606], ["O", 0.7551, 0.3388, 0.7588], ["O", 0.4112, 0.4038, 0.8744], ["O", 0.8298, 0.2127, 0.6392], ["Al", 0.9617, 0.3597, 0.8299], ["O", 0.0326, 0.5467, 0.8365], ["O", 0.0223, 0.0474, 0.7901], ["O", 0.3155, 0.6405, 0.9599], ["O", 0.3038, 0.6021, 0.6428], ["Al", 0.8575, 0.095, 0.7197], ["O", 0.6899, 0.0838, 0.728], ["O", 0.2622, 0.671, 0.7953], ["B", 0.8443, 0.3852, 0.7809], ["B", 0.1929, 0.6086, 0.6575], ["Al", 0.6358, 0.1631, 0.7541], ["O", 0.4569, 0.1713, 0.8649], ["B", 0.6473, 0.5496, 0.6544], ["B", 0.3896, 0.5802, 0.9448], ["O", 0.0887, 0.799, 0.8027], ["O", 0.5374, 0.9024, 0.9202], ["B", 0.7227, 0.6592, 0.8233], ["Al", 0.572, 0.5331, 0.7097], ["O", 0.3882, 0.4886, 0.6974], ["Al", 0.4781, 0.7958, 0.855], ["O", 0.6445, 0.8354, 0.6436], ["B", 0.8861, 0.9984, 0.797], ["O", 0.7288, 0.8866, 0.7302], ["O", 0.7835, 0.9922, 0.6809], ["O", 0.1511, 0.4542, 0.7538], ["O", 0.611, 0.6356, 0.8066], ["Al", 0.9374, 0.3972, 0.6836], ["O", 0.6216, 0.4644, 0.6787], ["O", 0.1788, 0.9378, 0.8703], ["O", 0.5236, 0.2244, 0.6921], ["O", 0.6578, 0.9021, 0.9621], ["O", 0.6854, 0.7044, 0.6953], ["B", 0.6588, 0.8843, 0.6707], ["O", 0.4777, 0.5512, 0.9603], ["O", 0.0408, 0.0082, 0.9609], ["O", 0.9609, 0.5253, 0.7814], ["O", 0.0078, 0.0923, 0.64], ["O", 0.1218, 0.3859, 0.8201], ["O", 0.6995, 0.2825, 0.8787], ["O", 0.6333, 0.6473, 0.7427], ["O", 0.3339, 0.1478, 0.9632], ["O", 0.3038, 0.9124, 0.7752], ["Al", 0.2047, 0.5623, 0.8273], ["O", 0.1823, 0.2998, 0.9607], ["O", 0.8683, 0.7627, 0.9606], ["Al", 0.9673, 0.6317, 0.814], ["O", 0.5644, 0.7139, 0.8726], ["O", 0.5206, 0.5326, 0.6423], ["O", 0.0946, 0.6302, 0.9124], ["O", 0.019, 0.7284, 0.7008], ["O", 0.1946, 0.2696, 0.7504], ["O", 0.7812, 0.8877, 0.7846], ["O", 0.8007, 0.5982, 0.8182], ["Al", 0.9374, 0.4944, 0.9245], ["B", 0.8262, 0.2879, 0.8834], ["B", 0.227, 0.8744, 0.8014], ["O", 0.5226, 0.0187, 0.9623], ["O", 0.4283, 0.8999, 0.8759], ["B", 0.4934, 0.2426, 0.7207], ["O", 0.8482, 0.0718, 0.8178], ["O", 0.7365, 0.9395, 0.8673], ["O", 0.5251, 0.301, 0.9201], ["B", 0.1079, 0.0439, 0.7075], ["O", 0.0774, 0.979, 0.6801], ["O", 0.5427, 0.8436, 0.6888], ["Al", 0.4304, 0.8562, 0.7904], ["O", 0.2394, 0.1551, 0.9099], ["O", 0.7707, 0.6153, 0.6421], ["O", 0.5859, 0.277, 0.6448], ["O", 0.3293, 0.6234, 0.8548], ["B", 0.5943, 0.1967, 0.8602], ["O", 0.0977, 0.79, 0.6398], ["O", 0.468, 0.9822, 0.6471], ["Al", 0.1692, 0.1505, 0.6596], ["Al", 0.1745, 0.6699, 0.9452], ["Al", 0.0957, 0.0034, 0.8899], ["Al", 0.3041, 0.3361, 0.7201], ["B", 0.0544, 0.6474, 0.7161], ["O", 0.2367, 0.7081, 0.6771], ["O", 0.7728, 0.4844, 0.9278], ["O", 0.0559, 0.5048, 0.6509], ["B", 0.6997, 0.8038, 0.8626], ["O", 0.2153, 0.1971, 0.6967], ["O", 0.6325, 0.293, 0.9602], ["O", 0.9539, 0.2456, 0.6909], ["O", 0.6094, 0.1207, 0.8401], ["O", 0.3701, 0.5702, 0.9164], ["Al", 0.3952, 0.8686, 0.6831], ["O", 0.4759, 0.3583, 0.7264], ["O", 0.4053, 0.8914, 0.7224], ["B", 0.644, 0.3387, 0.6733], ["O", 0.1446, 0.7149, 0.74], ["O", 0.3032, 0.1347, 0.6419], ["O", 0.3235, 0.9122, 0.8233], ["Al", 0.6259, 0.7368, 0.7769], ["Al", 0.2683, 0.9104, 0.7378], ["Al", 0.1959, 0.1639, 0.946], ["O", 0.9558, 0.2124, 0.7508], ["Al", 0.1349, 0.5911, 0.7666], ["Al", 0.1187, 0.8451, 0.6746], ["O", 0.5848, 0.0434, 0.7825]]}, "definitions": "The barrier for holes is the channel's valence edge less the insulator's, and that for electrons is the insulator's conduction edge less the channel's. By our own rule, the glass's valence edge passes over one filled level for every 20 anions, which in oxides usually puts it 0.2 to 0.7 eV under the highest, and with nitrogen can put it further. Its conduction edge passes over up to as many empty levels that are spread over fewer than ten atoms.", "run_times": ["r²SCAN and HSE06 on the channel's crystal (4 atoms): 11 s on 16 vCPUs (Intel Xeon).", "melt, quench and vibrations of the glass with PET-MAD, 6 runs (125 atoms): 1,230 to 2,895 s each on 4 vCPUs (AMD EPYC, Intel Xeon).", "r²SCAN relaxation of the glass in the DFT code, 6 runs (125 atoms): 151 to 278 s each on 16 vCPUs (AMD EPYC).", "levels of the glass in the DFT code, once with HSE06 and twice with dielectric-dependent PBE0, 6 runs (125 atoms): 172 to 465 s each on 16 vCPUs (AMD EPYC, Intel Xeon).", "melt and quench of the insulator on the channel with PET-MAD, 10 runs (307 atoms): 776 to 2,250 s each on 16 vCPUs (AMD EPYC, Intel Xeon).", "r²SCAN relaxation of the stack in the DFT code, 10 runs (397 atoms): 310 to 923 s each on 16 vCPUs (AMD EPYC)."]}